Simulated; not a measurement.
{"formula": "CaMg15", "space_group": "P-6m2", "property": "Bader charges", "method": {"name": "r²SCAN, with Bader's analysis of the density", "program": "our DFT code", "known_error": "In our tests on over 100 crystals, our DFT code's and VASP's mean charges of an element differed by 0.01 e in the median, and by about 0.3 e at most, in perchlorates, where our DFT code's match a calculation with all the electrons."}, "notes": ["Sites are numbered by element in the order of the structure's list, and are given only where an element's atoms differ by 0.05 e or more.", "A Bader charge is not an oxidation state: in a salt it's usually smaller, and in an alloy it also counts how the atoms share the space.", "Our own script averages the atoms' charges, and gives any maximum of the density on a bond between two like atoms of a non-metal or metalloid to those atoms.", "Electrons between the atoms, as in an electride, count as an atom's unless the density has a maximum there."], "values": {"mean_charges_e": {"Ca": 1.14, "Mg": -0.08}, "charges_of_unlike_sites_e": {"Mg1": -0.31, "Mg2": 0.41, "Mg3": -0.4, "Mg4": -0.03, "Mg5": -0.06}, "mean_basin_volumes_Å3": {"Ca": 16.1, "Mg": 24.2}}, "structure": {"cell": {"a": 6.486, "c": 10.42}, "sites": [["Ca", "1a", 0, 0, 0], ["Mg", "1b", 0, 0, 0.5], ["Mg", "2h", "1/3", "2/3", 0.2438], ["Mg", "3j", 0.5044, 0.4956, 0], ["Mg", "3k", 0.4983, 0.5017, 0.5], ["Mg", "6n", 0.8317, 0.1683, 0.2572]], "relaxed_in": "r²SCAN", "starting_structure": "a calculated one from the Materials Project"}, "ground_state": {"method": "r²SCAN", "program": "our DFT code", "energy_above_hull_meV_per_atom": 37, "magnetic_order": "none"}, "run_times": {"this_property": ["Our DFT code, r²SCAN single point with Bader charges (16 atoms, 700 k-points): 20 s on 16 vCPUs (AMD EPYC)."]}}